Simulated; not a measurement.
{"formula": "Pd3Au3Ga2", "space_group": "P-62m", "property": "Bader charges", "method": {"name": "r²SCAN, with Bader's analysis of the density", "program": "our DFT code", "known_error": "In our tests on over 100 crystals, our DFT code's and VASP's mean charges of an element differed by 0.01 e in the median, and by about 0.3 e at most, in perchlorates, where our DFT code's match a calculation with all the electrons."}, "notes": ["A Bader charge is not an oxidation state: in a salt it's usually smaller, and in an alloy it also counts how the atoms share the space.", "Our own script averages the atoms' charges, and gives any maximum of the density on a bond between two like atoms of a non-metal or metalloid to those atoms.", "Electrons between the atoms, as in an electride, count as an atom's unless the density has a maximum there.", "The values leave out spin–orbit coupling."], "structure": {"cell": {"a": 7.032, "c": 2.955}, "sites": [["Pd", "3f", 0.4015, 0, 0], ["Au", "3g", 0.7641, 0, 0.5], ["Ga", "2d", "1/3", "2/3", 0.5]], "relaxed_in": "r²SCAN", "starting_structure": "a calculated one from the Alexandria database"}, "values": {"mean_charges_e": {"Pd": -0.22, "Au": -0.2, "Ga": 0.64}, "mean_basin_volumes_Å3": {"Pd": 15.9, "Au": 18.6, "Ga": 11.6}}, "ground_state": {"method": "r²SCAN", "program": "our DFT code", "energy_above_hull_meV_per_atom": 37, "magnetic_order": "none"}, "run_times": {"this_property": ["Our DFT code, r²SCAN single point with Bader charges (8 atoms, 833 k-points): 29 s on 4 vCPUs (AMD EPYC)."]}}